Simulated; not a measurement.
{"formula": "Ag3MgCl8", "space_group": "C2/m", "property": "electric field gradients and quadrupole couplings", "method": {"name": "r²SCAN+rVV10", "program": "dft", "known_error": "In our tests on 74 crystals, none a known magnet or with a U, 83 quadrupole couplings lay typically 10% from the measured ones, but small ones can be far off, and in four salts with nearly degenerate d orbitals Fe's Mössbauer splittings were mostly 1.6 to 3 times too large."}, "notes": ["The gradients are for atoms at rest. Vzz is the tensor's principal value of largest size. A coupling is the size of eQVzz/h, for the isotope's tabulated quadrupole moment Q (Stone, IAEA, INDC(NDS)-0833, 2021). A site's number counts its element's sites in the structure's order.", "The gradients are those of the magnetic state, whose order, uneven filling of the orbitals or slight distortion can give a site a gradient or an asymmetry that the structure's symmetry forbids. Where it makes a site's atoms differ, the largest is given. An NQR line leaves out the hyperfine field of that order, which would split it.", "The remaining notes are on the crystal's structure and ground state.", "Without a U, r²SCAN+rVV10 can turn an insulating oxide or halide with moments into a metal.", "r²SCAN+rVV10 can give a metal moments that are too large, or that the real one lacks, and can choose the wrong order."], "caution": "Some of these results are doubtful; see the notes after them.", "structure": {"cell": {"a": 12.877, "b": 7.132, "c": 6.897, "beta": 117.91}, "sites": [["Ag", "2a", 0, 0, 0], ["Ag", "4f", 0.25, 0.25, 0.5], ["Mg", "2b", 0, 0.5, 0], ["Cl", "4i", 0.2636, 0, 0.2693], ["Cl", "4i", 0.2708, 0, 0.774], ["Cl", "8j", 0.0096, 0.2481, 0.764]], "relaxed_in": "r²SCAN+rVV10", "starting_structure": "a calculated one from the Alexandria database"}, "values": {"sites": {"Ag1": {"Vzz_1e21_V_per_m2": -5.62, "asymmetry": 0.22}, "Ag2": {"Vzz_1e21_V_per_m2": -6.92, "asymmetry": 0.14}, "Mg": {"Vzz_1e21_V_per_m2": 1.29, "asymmetry": 0.3, "isotope": "25Mg", "quadrupole_coupling_size_MHz": 6.22, "highest_NQR_line_MHz": 1.83}, "Cl1": {"Vzz_1e21_V_per_m2": -13.8, "asymmetry": 0.06, "Vzz_axis": "at 89° to its shortest bond (to Ag)", "isotope": "35Cl", "quadrupole_coupling_size_MHz": 27.3, "highest_NQR_line_MHz": 13.7}, "Cl2": {"Vzz_1e21_V_per_m2": -9.05, "asymmetry": 0.17, "Vzz_axis": "at 84° to its shortest bond (to Ag)", "isotope": "35Cl", "quadrupole_coupling_size_MHz": 17.9, "highest_NQR_line_MHz": 8.99}, "Cl3": {"Vzz_1e21_V_per_m2": 12.4, "asymmetry": 0.35, "Vzz_axis": "towards a neighbouring Ag", "isotope": "35Cl", "quadrupole_coupling_size_MHz": 24.4, "highest_NQR_line_MHz": 12.4}}}, "ground_state": {"method": "r²SCAN+rVV10", "program": "dft", "energy_above_hull_meV_per_atom": 21, "magnetic_order": "antiferromagnetic"}, "notes_on_the_results": {"notes": ["By Löwdin's projections, Cl1's p orbital along the axis of Vzz holds 1.96 electrons, and the two across it 1.74 each on average; Cl2's p orbital along the axis of Vzz holds 1.93 electrons, and the two across it 1.77 each on average; Cl3's p orbital along the axis of Vzz holds 1.71 electrons, and the two across it 1.93 each on average. These counts move charge from anions to cations, so they compare only between sites with like neighbours, and to about 0.03 electron. In our tests such counts followed large changes of a gradient, but not always those of about 10%.", "At Ag1, Ag2 and Mg, a coarser mesh of k-points may change the gradient by up to a quarter, or by 0.04 × 10²¹ V/m² where it is small."]}, "run_times": {"this_property": ["r²SCAN+rVV10 single point with electric field gradients, 2 runs (24 atoms, spin-polarised): 52 s (192 k-points) and 3.0 min (375 k-points) on 16 vCPUs (Intel Xeon).", "r²SCAN+rVV10 single point (24 atoms, 192 k-points, spin-polarised): 2.1 min on 16 vCPUs (Intel Xeon).", "Together these used 96 vCPU-minutes."]}}